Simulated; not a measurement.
{"formula": "C4H9Li2MoNO9", "space_group": "C2/m", "property": "phonon spectrum", "method": {"name": "harmonic phonons by finite displacements in r²SCAN+U+rVV10", "program": "Our DFT code for the forces and phonopy 4.13 for the interpolation, with our own scripts for the force constants and sums", "known_error": "In our tests of r²SCAN, 11 of 136 crystals with a measured structure had an imaginary mode, and in 7 crystals whose lowest mode was at 20i to 73i cm⁻¹, VASP's lay within 9 cm⁻¹ of it."}, "notes": ["The LO–TO splitting is from Born charges and ε∞ found by perturbation theory in our DFT code with r²SCAN+U.", "The optical frequencies at Γ are without the shift of the longitudinal modes.", "The zone's boundary is listed only where a wave doubles the cell.", "A negative frequency is an imaginary one.", "Wavevectors q are in the reciprocal axes of the conventional cell.", "The remaining notes are on the crystal's structure and ground state.", "In our tests on oxides, the gap in r²SCAN with a U missed measured ones by 0.5 eV on average, and was about as often too wide as too narrow."], "caution": "Some of these results are doubtful; see the notes after them.", "structure": {"cell": {"a": 12.812, "b": 14.209, "c": 5.093, "beta": 96.19}, "sites": [["Li", "4g", 0, 0.0993, 0], ["Li", "4h", 0, 0.217, 0.5], ["Mo", "4i", 0.1475, 0, 0.5429], ["C", "8j", 0.1524, 0.4129, 0.6642], ["C", "8j", 0.1569, 0.3724, 0.3907], ["O", "4i", 0.0962, 0, 0.8489], ["O", "8j", 0.0935, 0.2073, 0.8594], ["O", "8j", 0.0956, 0.0975, 0.3682], ["O", "8j", 0.0932, 0.3104, 0.3095], ["O", "8j", 0.2302, 0.4031, 0.2623], ["N", "4i", 0.2867, 0, 0.2934], ["H", "4i", 0.2498, 0, 0.1054], ["H", "8j", 0.071, 0.4209, 0.7065], ["H", "8j", 0.0997, 0.2474, 1.018], ["H", "8j", 0.161, 0.1771, 0.8516], ["H", "8j", 0.1873, 0.3599, 0.8018]], "relaxed_in": "r²SCAN+U+rVV10 (U = 2.7 eV on Mo)", "starting_structure": "a measured one from the Crystallography Open Database"}, "values": {"has_imaginary_modes": null, "highest_frequency_cm-1": 3665, "optical_frequencies_at_gamma_cm-1": [35, 54, 83, 85, 92, 95, 99, 107, 108, 110, 113, 132, 134, 139, 143, 159, 169, 187, 189, 197, 203, 203, 205, 208, 209, 219, 225, 233, 234, 235, 237, 246, 248, 252, 256, 258, 261, 267, 272, 272, 273, 281, 282, 291, 293, 310, 314, 316, 323, 334, 337, 341, 345, 358, 359, 373, 376, 384, 394, 396, 399, 406, 422, 490, 493, 509, 516, 556, 559, 586, 587, 591, 592, 597, 603, 603, 610, 641, 667, 671, 686, 727, 730, 742, 746, 811, 818, 833, 848, 859, 862, 891, 904, 913, 916, 935, 938, 940, 945, 959, 963, 966, 968, 1015, 1020, 1066, 1069, 1119, 1123, 1235, 1237, 1286, 1291, 1301, 1301, 1349, 1351, 1365, 1372, 1397, 1397, 1426, 1431, 1452, 1463, 1480, 1480, 1618, 1631, 1639, 1653, 1656, 1667, 1672, 1679, 3045, 3045, 3046, 3046, 3108, 3108, 3109, 3109, 3345, 3347, 3348, 3351, 3421, 3422, 3644, 3646, 3654, 3655], "highest_longitudinal_frequency_at_gamma_cm-1": 3664, "frequencies_at_zone_boundary_cm-1": {"q = (0, 0, 1/2)": [-28, 58, 62, 77, 80, 93, 105, 108, 112, 116, 116, 130, 132, 132, 141, 142, 146, 159, 163, 166, 167, 190, 192, 199, 202, 204, 205, 207, 210, 213, 218, 239, 242, 246, 246, 251, 254, 256, 261, 264, 264, 270, 276, 281, 283, 287, 288, 292, 294, 306, 314, 334, 334, 337, 341, 345, 351, 366, 371, 373, 373, 394, 399, 422, 430, 436, 491, 496, 511, 513, 549, 551, 582, 586, 586, 587, 594, 596, 608, 610, 646, 648, 672, 676, 723, 724, 729, 734, 816, 826, 843, 860, 881, 899, 901, 902, 906, 908, 929, 935, 939, 940, 960, 963, 974, 975, 1017, 1020, 1067, 1068, 1119, 1124, 1238, 1239, 1288, 1291, 1294, 1296, 1347, 1351, 1385, 1390, 1409, 1415, 1429, 1431, 1453, 1465, 1473, 1474, 1623, 1627, 1629, 1641, 1654, 1659, 1667, 1678, 3045, 3045, 3045, 3046, 3108, 3109, 3109, 3110, 3351, 3353, 3358, 3370, 3425, 3431, 3644, 3646, 3650, 3650], "q = (1/2, 1/2, 1/2)": [-14, 57, 71, 81, 86, 86, 103, 109, 112, 113, 118, 124, 129, 139, 140, 144, 150, 152, 165, 167, 174, 179, 186, 195, 199, 204, 205, 207, 209, 221, 222, 222, 244, 248, 248, 253, 256, 259, 259, 263, 265, 267, 275, 280, 283, 288, 293, 296, 299, 305, 316, 334, 336, 338, 344, 348, 351, 358, 372, 372, 373, 391, 406, 421, 430, 437, 492, 495, 512, 513, 550, 551, 578, 584, 586, 586, 597, 603, 605, 611, 646, 649, 674, 674, 723, 726, 730, 731, 816, 830, 839, 861, 871, 897, 898, 906, 906, 914, 930, 934, 939, 940, 960, 962, 973, 976, 1018, 1018, 1067, 1068, 1119, 1124, 1238, 1239, 1288, 1291, 1295, 1296, 1346, 1350, 1387, 1387, 1412, 1414, 1428, 1432, 1454, 1464, 1473, 1474, 1622, 1626, 1631, 1638, 1651, 1662, 1672, 1676, 3045, 3045, 3045, 3046, 3108, 3109, 3109, 3110, 3351, 3352, 3362, 3364, 3427, 3427, 3645, 3645, 3650, 3650], "q = (1, 0, 1/2)": [-10, 55, 64, 85, 90, 97, 100, 109, 114, 114, 117, 126, 128, 130, 141, 143, 148, 154, 169, 171, 173, 174, 184, 185, 191, 205, 209, 210, 210, 220, 221, 226, 235, 245, 249, 253, 254, 260, 262, 268, 271, 271, 272, 274, 282, 283, 295, 308, 308, 312, 314, 335, 335, 336, 341, 341, 354, 361, 371, 372, 372, 396, 397, 428, 430, 439, 493, 494, 512, 513, 550, 551, 579, 582, 584, 590, 594, 598, 609, 615, 645, 652, 674, 674, 722, 729, 730, 731, 817, 830, 838, 859, 868, 892, 905, 905, 908, 910, 932, 933, 939, 940, 961, 962, 974, 975, 1016, 1020, 1065, 1069, 1119, 1124, 1237, 1240, 1289, 1290, 1295, 1296, 1345, 1351, 1386, 1389, 1410, 1415, 1427, 1433, 1455, 1464, 1474, 1474, 1625, 1626, 1629, 1639, 1644, 1666, 1674, 1676, 3045, 3045, 3045, 3046, 3109, 3109, 3109, 3110, 3350, 3356, 3360, 3362, 3426, 3427, 3645, 3646, 3647, 3652], "q = (1/2, 1/2, 0)": [30, 36, 46, 56, 66, 75, 78, 88, 93, 101, 107, 108, 113, 118, 125, 132, 138, 143, 158, 162, 181, 185, 197, 199, 207, 207, 213, 214, 214, 223, 231, 234, 235, 240, 247, 250, 251, 256, 260, 265, 268, 268, 274, 276, 280, 290, 294, 297, 310, 316, 321, 323, 337, 342, 342, 357, 359, 361, 373, 379, 380, 398, 401, 408, 419, 420, 492, 493, 510, 517, 557, 559, 586, 589, 590, 593, 601, 603, 607, 610, 641, 663, 692, 694, 730, 732, 743, 743, 812, 817, 835, 844, 859, 872, 889, 909, 910, 920, 939, 940, 944, 945, 960, 962, 967, 968, 1019, 1019, 1066, 1069, 1119, 1123, 1234, 1237, 1287, 1291, 1301, 1302, 1348, 1351, 1366, 1371, 1398, 1399, 1426, 1431, 1454, 1462, 1481, 1481, 1622, 1634, 1637, 1644, 1665, 1666, 1678, 1704, 3045, 3045, 3046, 3046, 3108, 3108, 3109, 3109, 3346, 3346, 3353, 3356, 3421, 3421, 3644, 3645, 3654, 3661], "q = (1, 0, 0)": [45, 52, 59, 65, 68, 70, 85, 86, 88, 100, 107, 109, 111, 119, 126, 130, 133, 150, 150, 155, 176, 184, 194, 198, 205, 211, 213, 216, 216, 221, 225, 230, 235, 236, 245, 248, 258, 258, 260, 265, 269, 269, 271, 281, 283, 293, 298, 307, 309, 312, 316, 318, 337, 338, 348, 359, 360, 362, 374, 381, 383, 393, 399, 413, 424, 429, 490, 493, 512, 515, 555, 562, 582, 587, 589, 591, 597, 605, 609, 612, 639, 667, 680, 712, 727, 731, 743, 748, 811, 814, 836, 848, 850, 876, 886, 908, 912, 928, 931, 941, 943, 946, 962, 962, 966, 968, 1014, 1022, 1067, 1068, 1119, 1124, 1233, 1238, 1288, 1292, 1301, 1302, 1348, 1352, 1368, 1369, 1394, 1402, 1426, 1431, 1453, 1462, 1480, 1481, 1623, 1641, 1642, 1647, 1647, 1658, 1672, 1714, 3045, 3045, 3046, 3046, 3108, 3108, 3109, 3109, 3345, 3346, 3347, 3365, 3421, 3422, 3645, 3645, 3650, 3665]}, "dispersion_cm-1": {"(ζ, 0, 0)": {"ζ = 0": [0, 0, 0, 35, 54, 83, 85, 92, 95, 100, 108, 108, 110, 113, 132, 134, 139, "…", 3422, 3644, 3646, 3655, 3660], "ζ = 1/2*": [30, 37, 41, 54, 65, 79, 80, 84, 93, 98, 100, 110, 119, 120, 127, "…", 3422, 3644, 3646, 3653, 3662], "ζ = 1": [45, 52, 59, 65, 68, 70, 85, 86, 88, 100, 107, 109, 111, 119, 126, "…", 3421, 3422, 3645, 3645, 3650, 3665]}, "(0, ζ, 0)": {"ζ = 0": [0, 0, 0, 35, 54, 83, 85, 92, 95, 99, 107, 108, 110, 113, 132, 134, 139, "…", 3421, 3644, 3646, 3654, 3662], "ζ = 1/2*": [33, 37, 46, 57, 61, 74, 78, 80, 97, 97, 108, 112, 115, 119, 130, "…", 3422, 3644, 3645, 3653, 3663], "ζ = 1": [45, 52, 59, 65, 68, 70, 85, 86, 88, 100, 107, 109, 111, 119, 126, "…", 3421, 3422, 3645, 3645, 3650, 3665]}, "(0, 0, ζ)": {"ζ = 0": [0, 0, 0, 35, 54, 83, 85, 92, 95, 100, 107, 108, 110, 113, 132, 134, 139, "…", 3431, 3644, 3646, 3655, 3657], "ζ = 1/4*": [14, 35, 44, 72, 73, 86, 88, 100, 108, 113, 113, 117, 121, 124, 127, "…", 3431, 3644, 3646, 3653, 3654], "ζ = 1/2": [-28, 58, 62, 77, 80, 93, 105, 108, 112, 116, 116, 130, 131, 132, 141, "…", 3431, 3644, 3646, 3650, 3650]}}, "density_of_states": {"bin_width_cm-1": 200, "percent_of_modes": [15, 24, 9, 7, 12, 4, 7, 5, 5, 0, 0, 0, 0, 0, 0, 5, 3, 1, 3], "percent_imaginary": 0.2}, "mean_frequency_cm-1": null, "zero_point_energy_meV_per_atom": null, "vibrational_entropy_J_per_K_mol_atoms": null, "isochoric_heat_capacity_J_per_K_mol_atoms": null}, "ground_state": {"method": "r²SCAN+U+rVV10", "program": "our DFT code", "energy_above_hull_meV_per_atom": 104, "magnetic_order": "none"}, "notes_on_the_results": {"notes": ["The force constants are from frozen waves at 6 distinct wavevectors, on a superlattice that is at least 10 Å across. One more wave was calculated, where the interpolation was imaginary.", "It isn't settled whether any mode is imaginary. The lowest calculated mode is 28i cm⁻¹ at q = (0, 0, 1/2). That mode's stiffness is within the calculation's noise of zero. It has 53% of its kinetic energy on C, 28% on H and 15% on O. H moves furthest.", "The sums over the modes don't count as values, since they need every mode to be real, which is in doubt. With every imaginary mode, which is 0.2% of all, taken as a real one of the same size, the sums over the zone give a mean frequency of 955 cm⁻¹, a zero-point energy of 177.6 meV per atom, and at 298 K an entropy of 12.5 and a heat capacity of 12.2 J/(K·mol of atoms). The lowest gap in the spectrum runs from 439 to 490 cm⁻¹.", "The dispersion's lines are in the reciprocal axes of the conventional cell, and run from Γ up to the wave that doubles the primitive cell. A point with * is interpolated, which is least sure for the lowest branches, and can make a real mode imaginary. At ζ = 0 the longitudinal modes have their shift for that direction. Here the interpolation may well make the lowest modes too soft. Only the lowest and the highest modes are listed, and … stands for the rest."]}, "run_times": {"this_property": ["Our DFT code, r²SCAN+U+rVV10 single point, 448 runs: from 8 s (52 atoms, 24 k-points) to 2.6 min (208 atoms, 9 k-points) on 16 vCPUs, summing to 4.9 h.", "Our DFT code, r²SCAN+U DFPT permittivity and Born charges with their ground state (52 atoms, 24 k-points, further k-points of its own for the field's response): 69 s on 16 vCPUs (Intel Xeon).", "phonopy, phonon spectrum and thermal properties from given force constants (52 atoms): 63 s on 4 vCPUs (Intel Xeon).", "phonopy, phonon density of states from given force constants (52 atoms): 6 s on 4 vCPUs (Intel Xeon).", "phonopy, phonon dispersion from given force constants (52 atoms): 3 s on 4 vCPUs (Intel Xeon).", "Together these used 78 vCPU-hours."]}}